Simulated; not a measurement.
{"formula": "Sc4Ir7Si6", "space_group": "Im-3m", "property": "surface energy and work function", "of": {"face": "(1 0 0)", "terminations": ["Sc4Ir2, with Si at 0.55 Å beneath it as cut", "Si, with Ir5Si4 at 1.46 Å beneath it as cut"]}, "method": {"name": "r²SCAN on a slab", "program": "dft", "known_error": "In our r²SCAN tests, work functions were 0.2 eV too low on average and up to 0.7 (37 faces of 16 crystals), and five elements' mean surface energies within 21% of measurement; compounds' are untested."}, "notes": ["The surface stress is rough: in our test on one face of a metal, it went from 0.8 to 1.9 N/m with the mesh and the thickness.", "The cut breaks 18.6 Sc–Si (2.89 Å), 12.4 Sc–Ir (2.84 Å), 9.3 Ir–Si (2.48 to 2.55 Å) and 6.2 Ir–Ir (2.84 Å) bonds per nm², for the two new faces together.", "The slab's two sides differ, so its energy and stress are their means, and any pair of numbers is in the order of the terminations.", "The slab is bare and stoichiometric. A learned potential (PET-OMat) chose its cut and starting positions, from which r²SCAN relaxed it, with its middle held. A reconstruction may have been missed, and no other thickness was tried.", "The values leave out spin–orbit coupling."], "values": {"mean_surface_energy_J_per_m2": 2.28, "work_function_eV": [4.2, 5.0], "mean_tensile_surface_stress_averaged_over_directions_N_per_m": 2.7, "outer_atoms_move_out_from_slab_middle_A": [{"Sc": -0.04, "Ir": -0.02}, {"Si": -0.26}]}, "structure": {"cell": {"a": 8.023}, "sites": [["Sc", "8c", 0.25, 0.25, 0.25], ["Ir", "2a", 0, 0, 0], ["Ir", "12d", 0.25, 0, 0.5], ["Si", "12e", 0.3181, 0, 0]], "relaxed_in": "r²SCAN", "starting_structure": "a calculated one from the Materials Project", "slab": {"atoms": 51, "thickness_A": 12.0, "surface_cell": {"a": 8.02, "b": 8.02, "gamma": 90.0}}}, "ground_state": {"method": "r²SCAN", "program": "dft", "energy_above_hull_meV_per_atom": 0, "magnetic_order": "none"}, "run_times": {"this_property": ["The learned potential PET-OMat, first guess at the structure, which DFT may not use (17 atoms): 9 s on 4 vCPUs (Intel Xeon).", "The learned potential PET-OMat, screening and relaxations of candidate slabs, 4 runs (at most 112 atoms): from 68 s (1 face) to 7.9 min (8 faces) on 16 vCPUs, summing to 13 min.", "r²SCAN relaxation in a fixed cell, 4 runs (cell with vacuum): from 40 s (51 atoms, 25 k-points, 5 steps) to 3.6 min (68 atoms, 24 k-points, 7 steps) on 16 vCPUs (AMD EPYC), summing to 8.0 min.", "r²SCAN single point, 7 runs: from 31 s (17 atoms, 800 k-points) to 2.1 min (68 atoms, 40 k-points, cell with vacuum) on 16 vCPUs (AMD EPYC), summing to 7.2 min.", "Together these used 7.5 vCPU-hours.", "These runs were for 4 cuts of its faces together."]}}